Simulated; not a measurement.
{"formula": "Rb2PbCl6", "space_group": "Fm-3m", "property": "Seebeck coefficient against doping and temperature", "of": {"carriers": "holes"}, "method": {"name": "Boltzmann equation at a constant relaxation time, on HSE06's bands with spin–orbit coupling", "program": "The DFT code and BoltzTraP2 26.3.1", "known_error": "In our only tests with gaps over 1 eV in r²SCAN, on three oxides and TiCoSb, whose gaps reach 2.2 eV, it fell short of all 14 measured coefficients, typically by a third. Our tests had bands that were fitted to HSE06's levels at fewer k-points."}, "notes": ["Each mass is that of one parabolic band with as many holes and the same conductivity or Seebeck coefficient.", "While one sign of carrier conducts, the coefficient depends on how the relaxation time changes with energy, and not on its length. The second set of values has scattering in proportion to the density of states, which in doped crystals missed measurements by more, nearly always falling short, and sometimes had the wrong sign.", "Doping only moves the Fermi level in the static crystal's bands, which is crude at 10²¹ per cm³. Phonon drag and polarons are left out, and whether the crystal can be so doped or so heated isn't calculated.", "The remaining notes are on the crystal's structure and ground state.", "The gap of a halide in r²SCAN+rVV10 is typically 25 to 35% too narrow, by our tests."], "caution": "Some of these results are doubtful; see the notes after them.", "values": {"net_doping_per_cm3": [1e+18, 1e+19, 1e+20, 1e+21], "seebeck_coefficient_microvolt_per_K": {"300 K": [733, 535, 340, 163], "600 K": [829, 631, 433, 240], "900 K": [873, 675, 477, 280]}, "seebeck_coefficient_with_scattering_by_density_of_states_microvolt_per_K": {"300 K": [623, 426, 235, 87], "600 K": [765, 567, 371, 192], "900 K": [838, 640, 443, 253]}, "conductivity_over_relaxation_time_1e18_per_ohm_m_s": {"300 K": [0.01, 0.1, 0.98, 8.5], "600 K": [0.0069, 0.069, 0.69, 6.5], "900 K": [0.0058, 0.058, 0.58, 5.6]}, "fermi_level_below_the_valence_band_top_eV": {"300 K": [-0.15, -0.09, -0.03, 0.05], "600 K": [-0.37, -0.25, -0.13, -0.01], "900 K": [-0.61, -0.43, -0.26, -0.07]}, "conductivity_mass_in_electron_masses": {"300 K": [2.8, 2.8, 2.9, 3.3], "600 K": [4.1, 4.1, 4.1, 4.4], "900 K": [4.9, 4.9, 4.9, 5.0]}, "seebeck_mass_in_electron_masses": {"300 K": [6.4, 6.4, 6.5, 6.9], "600 K": [6.7, 6.7, 6.7, 6.7], "900 K": [6.3, 6.3, 6.3, 6.2]}, "highest_power_factor_over_relaxation_time_1e10_W_per_m_K2_s": {"300 K": 23, "600 K": 37, "900 K": 44}, "doping_at_that_power_factor_per_cm3": {"300 K": 1e+21, "600 K": 1e+21, "900 K": 1e+21}, "seebeck_coefficient_at_that_power_factor_microvolt_per_K": {"300 K": 163, "600 K": 240, "900 K": 280}, "gap_of_these_bands_eV": 2.29}, "structure": {"cell": {"a": 10.131}, "sites": [["Rb", "8c", 0.25, 0.25, 0.25], ["Pb", "4a", 0, 0, 0], ["Cl", "24e", 0.2499, 0, 0]], "relaxed_in": "r²SCAN+rVV10", "starting_structure": "a measured one from the Crystallography Open Database"}, "ground_state": {"method": "r²SCAN+rVV10", "program": "dft", "energy_above_hull_meV_per_atom": 0, "magnetic_order": "none"}, "notes_on_the_results": {"notes": ["HSE06's levels were calculated at every k-point. A rough fit to them, from r²SCAN's bands, served only to choose the first of those k-points.", "The bands have a gap of 2.29 eV, against a gap of 1.48 eV in r²SCAN with spin–orbit coupling.", "Within 0.3 eV of their top, the valence bands have maxima at Γ (one valley, shared by 2 bands), at Γ (one valley, 0.08 eV lower) and at Γ (one valley, shared by 2 bands, 0.17 eV lower).", "The sums count the calculated bands' states within 1.2 eV of the band edges, with BoltzTraP2's limit on the Fermi function's argument (fd._FD_XMAX) set to 60. For the second set, our script finds the mean squared velocity at each energy in bins of 0.005 meV, on up to eight randomly shifted k-meshes.", "BoltzTraP2 interpolated the bands from 50 k-points that symmetry leaves distinct, and misses further points near the edges by about 3 meV. As a check, the sums were repeated with those further points in the interpolation, with other random shifts. That changes the given tables of Seebeck coefficients and conductivities by 2% or less, with a coefficient's size taken as at least 86 μV/K and at most 500.", "The highest power factor is sought among the dopings of 10¹⁷ to 10²¹ per cm³ that give the coefficient the carriers' own sign, and leave the Fermi level within 0.5 eV of the gap. At 300, 600 and 900 K it is still rising at one of those limits."]}, "run_times": {"this_property": ["r²SCAN single point, 2 runs (9 atoms): 3 s (4×4×4 k-mesh) and 4 s (6×6×6 k-mesh) on 4 vCPUs (AMD EPYC).", "r²SCAN single point with band energies, 2 runs (9 atoms, 4×4×4 k-mesh): 4 s (bands at 20 k-points) and 7 s (bands at 2 k-points) on 4 vCPUs (AMD EPYC).", "r²SCAN+SOC single point with band energies, 2 runs (9 atoms, 4×4×4 k-mesh): 10 s (bands at 16 k-points) and 14 s (bands at 60 k-points) on 16 vCPUs (AMD EPYC).", "r²SCAN+SOC single point with band energies, 3 runs (9 atoms, 4×4×4 k-mesh): from 10 s (bands at 2 k-points) to 16 s (bands at 7 k-points) on 4 vCPUs (AMD EPYC), summing to 39 s.", "Gaussian-process model of a hybrid's correction to the bands, 4 runs: 1 to 2 s each on 4 vCPUs (AMD EPYC), summing to 7 s.", "HSE06+SOC single point with band energies, 3 runs (9 atoms, 16 k-points, light settings): from 38 s (bands at 6 k-points) to 1.8 min (bands at 28 k-points) on 16 vCPUs, summing to 3.7 min.", "HSE06+SOC single point with band energies (9 atoms, 16 k-points, bands at 82 k-points, light settings): 5.9 min on 16 vCPUs (Intel Xeon).", "BoltzTraP2, band interpolation and Boltzmann transport, 2 runs (9 atoms, 12 bands): 34 s (50 irreducible k-points) and 36 s (78 irreducible k-points) on 4 vCPUs (Intel Xeon).", "BoltzTraP2, band interpolation and search for valleys (9 atoms, 12 bands, 50 irreducible k-points): 5 s on 4 vCPUs (Intel Xeon).", "Together these used 2.8 vCPU-hours."]}}